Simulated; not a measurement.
{"formula": "TlAg2PdF8", "space_group": "Cmmm", "property": "effective masses", "method": {"name": "r²SCAN without spin–orbit coupling or phonons, as the bare bands' conductivity masses, averaged over each edge's carriers at 300 K", "program": "The DFT code and BoltzTraP2 26.3.1", "known_error": "We have no test on magnets or on bands as narrow as its holes', whose masses depend strongly on the functional, and whose real carriers often hop as small polarons."}, "notes": ["A carrier's mass is the harmonic mean over directions.", "The distance to the next band is the least at one k-point, among the states within 0.1 eV of the edge.", "Spin–orbit coupling on its heavy atoms can change the masses markedly.", "The moments are held in their order, which a real crystal may have lost at 300 K. Another order, even of nearly the same energy, can halve or double a heavy mass.", "The remaining notes are on the crystal's structure and ground state.", "r²SCAN can choose the wrong magnetic order, or give one to a crystal that really has none."], "caution": "Some of these results are doubtful; see the notes after them.", "values": {"electron_mass_mₑ": 1.2, "electron_masses_by_direction_mₑ": {"along a": 0.46, "along c": 6.5, "along b": 11}, "electron_density_of_states_mass_mₑ": 2.5, "effective_density_of_conduction_states_at_300_K_per_cm3": 9.6e+19, "distance_to_the_next_conduction_band_of_its_spin_eV": 0.35, "hole_mass_mₑ": 3.2, "hole_masses_by_direction_mₑ": {"along b": 1.2, "along a": 10, "along c": 38}, "hole_density_of_states_mass_mₑ": 6.8, "effective_density_of_valence_states_at_300_K_per_cm3": 4.5e+20, "distance_to_the_next_valence_band_of_its_spin_eV": 0.0}, "structure": {"cell": {"a": 7.337, "b": 7.471, "c": 6.847}, "sites": [["Tl", "2a", 0, 0, 0], ["Ag", "4l", 0, 0.5, 0.2647], ["Pd", "2d", 0, 0, 0.5], ["F", "4g", 0.2876, 0, 0], ["F", "4h", 0.2663, 0, 0.5], ["F", "8n", 0, 0.1817, 0.2616]], "relaxed_in": "r²SCAN", "starting_structure": "a calculated one from the Alexandria database"}, "ground_state": {"method": "r²SCAN", "program": "dft", "energy_above_hull_meV_per_atom": 38, "magnetic_order": "antiferromagnetic"}, "notes_on_the_results": {"notes": ["The gap of these bands, 0.50 eV, is well under HSE06's, 1.61, so their edges may be other states than the real ones, or have other shapes.", "The magnetic cell is twice as large as the crystal's primitive cell. That folds the bands, so the next band can be the same one, brought from another wavevector.", "The remaining notes are on the crystal's structure and ground state.", "The crystal's relaxation began in space group P-1 with 12 atoms in the primitive cell, and ended within 0.03 Å of the higher symmetry of space group Cmmm.", "Without a U, the gap in r²SCAN of a compound with moments on an open d shell can be several times too narrow."]}, "run_times": {"this_property": ["r²SCAN single point with band energies, 5 runs (24 atoms, 120 k-points, spin-polarised): from 67 s (bands at 82 k-points) to 2.2 min (bands at 320 k-points) on 16 vCPUs (Intel Xeon), summing to 8.7 min.", "BoltzTraP2, band interpolation and Boltzmann transport (24 atoms, 18 bands, 599 irreducible k-points): 11 s on 4 vCPUs (Intel Xeon).", "Together these used 2.3 vCPU-hours."]}}